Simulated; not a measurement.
{"formula": "PtAg5", "space_group": "Cm", "property": "orbital make-up of the electronic states", "method": {"name": "r²SCAN, with Löwdin's projections of the states", "program": "our DFT code", "known_error": "In our tests on 61 crystals, our DFT code and VASP agreed within 0.05 eV on a centre and 1 point on a share nine times in ten, but another choice of orbitals often changes a share by 10 to 60% of itself, and typically moves a centre by 0.1 eV, or by 0.3 for an early metal's d and 0.7 for a metal's p."}, "notes": ["Our DFT code projects the states on free atoms' orbitals, made orthogonal by Löwdin's method, and our own script averages over energy, so counts and shares are approximate.", "A shell's centre is the mean energy of the middle 80% of its filled states, over all its element's atoms, and its marks are the means around their 10% and 90% points. Its count includes its share of the bonds, so a formally empty shell has one too.", "Energies are from the Fermi level, and states are counted down to −12 eV. A shell may have gaps between its marks, so its centre is a mean and needn't be a level. Weight in a distant band can pull a mark far out, and the centre too.", "Densities of states are of both spins, and are converged to about 5%, except beside narrow peaks and in dips. Those at the Fermi level are averaged over about 0.1 eV, so beside a steep edge they take in its tail.", "These states are calculated without spin–orbit coupling, which would split Pt 5d."], "caution": "Some of these results are doubtful; see the notes after them.", "values": {"filled_shells": {"Pt 5d": {"electrons_per_atom": 9.3, "centre_eV": -2.36, "lower_mark_eV": -5.1, "upper_mark_eV": -0.9}, "Ag 4d": {"electrons_per_atom": 9.9, "centre_eV": -4.67, "lower_mark_eV": -6.1, "upper_mark_eV": -3.1}}, "states_at_the_fermi_level_per_eV_per_atom": 0.31, "mean_states_per_eV_per_atom_in_ranges_from_the_fermi_level": {"−1.5 to 0 eV": 0.45, "−0.3 to 0 eV": 0.32, "0 to 0.3 eV": 0.29, "0 to 1.5 eV": 0.27}, "shares_at_the_fermi_level_percent": {"Pt 5d": 22, "Ag 4d": 13, "the rest": 65}, "states_at_the_fermi_level_per_eV_per_atom_of_its_element": {"Pt 5d": 0.4, "Ag 4d": 0.05}}, "structure": {"cell": {"a": 10.697, "b": 2.862, "c": 6.874, "beta": 105.98}, "sites": [["Pt", "2a", 0, 0, 0], ["Ag", "2a", 0.0564, 0, 0.6132], ["Ag", "2a", 0.3349, 0, 0.6696], ["Ag", "2a", 0.3918, 0, 0.2747], ["Ag", "2a", 0.6676, 0, 0.3321], ["Ag", "2a", 0.7206, 0, 0.9458]], "relaxed_in": "r²SCAN", "starting_structure": "a calculated one from the Alexandria database"}, "ground_state": {"method": "r²SCAN", "program": "our DFT code", "energy_above_hull_meV_per_atom": 18, "magnetic_order": "none"}, "notes_on_the_results": {"notes": ["Within 1.5 eV of the Fermi level the density of states, per eV and atom and averaged over about 0.1 eV, is highest (0.96) at the lower end of that range. Within 1.5 eV of the Fermi level it is lowest (0.24) at +1.00 eV.", "The rest of the states lies in shells that aren't named, such as most elements' outer s, or in no orbital, as between the atoms. At the Fermi level it is so large that the named shells are a poor description. Most metals' empty p shells aren't projected on, so their neighbours' counts and shares take in part of that weight."]}, "run_times": {"this_property": ["Our DFT code, r²SCAN single point with density of states (6 atoms, 1,014 k-points, 5,760-point k-mesh for the density of states): 2.0 min on 16 vCPUs (Intel Xeon)."]}}